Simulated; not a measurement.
{"formula": "CaMoO4", "space_group": "I4_1/a", "property": "the electronic and static permittivities, Born charges and optical vibrations at Γ", "method": {"name": "the dielectric response, starting from the crystal as relaxed in PBE+U (U = 4.38 eV on Mo)", "program": "our DFT code", "run_in": "PBE+U", "as_run": ["Our DFT code calculated the response to a field and the vibrations at Γ by perturbation theory in PBE+U, for the relaxed crystal."], "by_quantity": ["birefringence: PBE+U, of the electrons alone, at long wavelengths; in size", "refractive index: PBE+U, of the electrons alone, at long wavelengths"], "in_general": "Perturbation theory gives the electronic permittivity and, except in most magnets, the Born charges. Where it can't take the ground state's functional, another stands in. Harmonic vibrations give the ions' part. Against measurements, r²SCAN's electronic permittivity was typically 5% off (HSE06's 2%), at worst 31% high or 66% low, and the top frequency 3%. Across 120 crystals, r²SCAN's static permittivity was typically 4% off below 20, and 21% above. Our DFT code gives the electrons' response and force constants. A repeat uses VASP. Our own scripts take slopes where runs give only forces or Berry phases, impose symmetry and sum rules, find the modes, and apply Gonze and Lee's formulas."}, "notes": ["Our DFT code calculated the response to a field and the vibrations at Γ by perturbation theory in PBE+U, for the relaxed crystal."], "values": {"electronic_permittivity": 3.88, "static_permittivity": 12.4, "refractive_index": 1.97, "birefringence": 0.004, "lowest_optical_vibration_at_Γ_in_cm⁻¹": 111, "highest_vibration_at_Γ_without_the_longitudinal_shift_in_cm⁻¹": 863, "highest_vibration_at_Γ_with_the_longitudinal_shift_in_cm⁻¹": 884}, "structure": {"origin_choice": 2, "cell": {"a": 5.287, "c": 11.566}, "sites": [["Ca", "4a", 0, 0.25, 0.125], ["Mo", "4b", 0, 0.25, 0.625], ["O", "16f", 0.147, 0.0069, 0.7088]], "relaxed_in": "PBE+U (U = 4.38 eV on Mo)", "starting_structure": "a measured one from the Crystallography Open Database"}, "notes_on_the_results": {"notes": ["Electronic permittivity ε∞, with the ions held: 3.88 in the plane of a and b and 3.89 along c, with a mean of 3.88. Well below the gap and above the vibrations, the mean gives a refractive index of 1.970, and the birefringence is 0.004, with the higher index for a field along c.", "Born charges in e, as means over directions: Ca +2.93, Mo +4.43, O −1.84 (principal values −3.29, −1.20 and −1.03).", "Static permittivity, with the ions free and the cell held: 13.1 in the plane of a and b and 10.9 along c, with a mean of 12.4. Of the 8.50 that the ions add to the mean, 4.51 comes from the vibration at 177 cm⁻¹ (kinetic energy 79% Ca and 12% Mo), 0.96 from that at 167 cm⁻¹ (74% Ca and 21% Mo) and 0.93 from that at 240 cm⁻¹ (84% O and 11% Mo). The lowest vibration that adds 0.1 or more is at 146 cm⁻¹ (97% O), and adds 0.44. The polar vibrations' mean frequency, weighted by what each adds and taken over inverse squares, is 195 cm⁻¹.", "Optical vibrations at Γ, without the longitudinal shift, run from 111 to 863 cm⁻¹, and number 33. The lowest one's kinetic energy is 73% Mo and 24% O, and the highest one's 100% O. With the field that a long polar wave brings, the highest frequency in any direction is 884 cm⁻¹, and that vibration's kinetic energy is 78% O and 21% Mo."]}, "run_times": {"this_calculation": ["Our DFT code, PBE+U DFPT Γ-point phonons, permittivity and Born charges with their ground state (12 atoms, 75 k-points): 1.8 min on 16 vCPUs (Intel Xeon)."]}}